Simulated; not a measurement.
{"formula": "SrIrO4", "space_group": "Cmc2_1", "property": "electric field gradients and quadrupole couplings", "method": {"name": "r²SCAN", "program": "dft", "known_error": "These runs use the DFT code's usual PAW data, as the ground state did."}, "notes": ["The gradients are for atoms at rest. Vzz is the tensor's principal value of largest size. A coupling is the size of eQVzz/h, for the isotope's tabulated quadrupole moment Q (Stone, IAEA, INDC(NDS)-0833, 2021). A site's number counts its element's sites in the structure's order.", "Spin–orbit coupling is left out, which can move the gradients at and beside Ir. In our tests it moved some heavy elements' by next to nothing, and Bi's in Bi₂Se₃ by over half.", "The gradients are those of the magnetic state, whose order, uneven filling of the orbitals or slight distortion can give a site a gradient or an asymmetry that the structure's symmetry forbids. Where it makes a site's atoms differ, the largest is given. An NQR line leaves out the hyperfine field of that order, which would split it.", "The gradient at Ir depends on how its open d shell is filled, which spin–orbit coupling, left out here, can change. In our tests on four salts of Fe with nearly degenerate d orbitals, the splittings were mostly 1.6 to 3 times too large.", "The remaining notes are on the crystal's structure and ground state.", "The ground state's two gaps alone don't show whether spin–orbit coupling has inverted the bands.", "With spin–orbit coupling a gap in r²SCAN is usually too narrow, unless the bands are inverted, so it needn't be nearer the real one than the gap without.", "The magnetic orders were compared without spin–orbit coupling, which is strong on Ir, and can change which is lowest.", "r²SCAN can choose the wrong magnetic order, or give one to a crystal that really has none."], "caution": "Some of these results are doubtful; see the notes after them.", "values": {"sites": {"Sr": {"Vzz_1e21_V_per_m2": 7.73, "asymmetry": 0.58, "isotope": "87Sr", "quadrupole_coupling_size_MHz": 57.0, "highest_NQR_line_MHz": 9.24}, "Ir": {"Vzz_1e21_V_per_m2": -20.6, "asymmetry": 0.89, "Vzz_axis": "towards a neighbouring O", "isotope": "191Ir", "quadrupole_coupling_size_MHz": 407, "highest_NQR_line_MHz": 229}, "O1": {"Vzz_1e21_V_per_m2": 13.2, "asymmetry": 0.17, "isotope": "17O", "quadrupole_coupling_size_MHz": 8.17, "highest_NQR_line_MHz": 2.44}, "O2": {"Vzz_1e21_V_per_m2": 8.56, "asymmetry": 0.49, "isotope": "17O", "quadrupole_coupling_size_MHz": 5.3, "highest_NQR_line_MHz": 1.52}, "O3": {"Vzz_1e21_V_per_m2": 8.18, "asymmetry": 0.1, "isotope": "17O", "quadrupole_coupling_size_MHz": 5.06, "highest_NQR_line_MHz": 1.52}, "O4": {"Vzz_1e21_V_per_m2": 10.0, "asymmetry": 0.36, "isotope": "17O", "quadrupole_coupling_size_MHz": 6.21, "highest_NQR_line_MHz": 1.82}}}, "structure": {"cell": {"a": 3.831, "b": 14.413, "c": 5.753}, "sites": [["Sr", "4a", 0, 0.1548, 0], ["Ir", "4a", 0, 0.4132, 0.0528], ["O", "4a", 0, 0.0778, 0.5707], ["O", "4a", 0, 0.3035, 0.2306], ["O", "4a", 0, 0.3472, 0.782], ["O", "4a", 0, 0.4687, 0.3846]], "relaxed_in": "r²SCAN", "starting_structure": "a calculated one from the Alexandria database"}, "ground_state": {"method": "r²SCAN", "program": "dft", "energy_above_hull_meV_per_atom": 64, "magnetic_order": "antiferromagnetic"}, "notes_on_the_results": {"notes": ["By Löwdin's projections in the DFT code, Ir's d orbitals hold 6.57 electrons, and dxy + dx²−y² − (dxz + dyz)/2 − dz² is −0.04, with z along the axis of Vzz. These counts move charge from anions to cations, so they compare only between sites with like neighbours, and to about 0.03 electron. A positive imbalance makes Vzz more positive, but uneven p orbitals, which aren't counted, often outweigh it.", "The gradient at Ir is less sure than the known error says.", "Where the asymmetry is near 1, Vzz's sign and axis say little.", "The remaining notes are on the crystal's structure and ground state.", "Another structure of this formula, one built by analogy with a form of SrUO₄, in space group Pbcm, lies 51 meV per atom below the crystal.", "Without a U, the gap in r²SCAN of a compound with moments on an open d shell can be several times too narrow."]}, "run_times": {"this_property": ["r²SCAN single point with electric field gradients (24 atoms, 144 k-points, spin-polarised): 30 s on 16 vCPUs (Intel Xeon).", "r²SCAN single point (24 atoms, 144 k-points, spin-polarised): 45 s on 16 vCPUs (AMD EPYC).", "Together these used 20 vCPU-minutes."]}}